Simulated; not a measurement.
{"formula": "Au5GeBi", "space_group": "P4/mmm", "property": "electric field gradients and quadrupole couplings", "method": {"name": "r²SCAN", "program": "dft", "known_error": "These runs use's own PAW data, which differ from the ground state's."}, "notes": ["Spin–orbit coupling is left out, which can move the gradients at and beside Au and Bi. In our tests it moved some heavy elements' by next to nothing, and Bi's in Bi₂Se₃ by over half."], "caution": "Some of these results are doubtful; see the notes after them.", "structure": {"cell": {"a": 4.094, "c": 8.586}, "sites": [["Au", "1a", 0, 0, 0], ["Au", "4i", 0, 0.5, 0.2451], ["Ge", "1c", 0.5, 0.5, 0], ["Bi", "1b", 0, 0, 0.5]], "relaxed_in": "r²SCAN", "starting_structure": "a calculated one from the Alexandria database"}, "values": {"sites": {"Au1": {"Vzz_1e21_V_per_m2": -7.28, "asymmetry": 0.0, "isotope": "197Au", "quadrupole_coupling_size_MHz": 96.3, "highest_NQR_line_MHz": 48.1}, "Au2": {"Vzz_1e21_V_per_m2": 7.12, "asymmetry": 0.56, "isotope": "197Au", "quadrupole_coupling_size_MHz": 94.2, "highest_NQR_line_MHz": 49.5}, "Ge": {"Vzz_1e21_V_per_m2": 3.61, "asymmetry": 0.0, "isotope": "73Ge", "quadrupole_coupling_size_MHz": 17.1, "highest_NQR_line_MHz": 2.85}, "Bi": {"Vzz_1e21_V_per_m2": 11.3, "asymmetry": 0.0, "Vzz_axis": "along c", "isotope": "209Bi", "quadrupole_coupling_size_MHz": 116, "highest_NQR_line_MHz": 19.3}}}, "ground_state": {"method": "r²SCAN", "program": "dft", "energy_above_hull_meV_per_atom": 147, "magnetic_order": "none"}, "notes_on_the_results": {"notes": ["The gradients are for atoms at rest. Vzz is the tensor's principal value of largest size. A coupling is the size of eQVzz/h, for the isotope's tabulated quadrupole moment Q (Stone, IAEA, INDC(NDS)-0833, 2021, and for Bi arXiv:2503.19488). A site's number counts its element's sites in the structure's order.", "At Bi, a coarser mesh of k-points changes the gradient by 7%.", "By Löwdin's projections in the DFT code, Bi's p orbital along the axis of Vzz holds 1.09 electrons, and the two across it 1.10 each on average. These counts move charge from anions to cations, so they compare only between sites with like neighbours, and to about 0.03 electron. In our tests an imbalance of under 0.2 electron followed the gradient poorly.", "The gradient at Au1 and Au2 is less sure than the known error says. Those of linear gold(I) were 11 to 38% too small, and those of square-planar gold(III) up to 1.9 mm/s off, most of all where the measured one is near zero.", "At Au1, Au2 and Ge, a coarser mesh of k-points may change the gradient by up to a quarter, or by 0.04 × 10²¹ V/m² where it is small."]}, "run_times": {"this_property": ["r²SCAN single point with electric field gradients (7 atoms, 2,700 k-points): 2.2 min on 4 vCPUs (Intel Xeon).", "r²SCAN single point with electric field gradients on a coarser k-mesh as a check (7 atoms, 1,210 k-points): 25 s on 4 vCPUs (Intel Xeon).", "r²SCAN single point (7 atoms, 576 k-points): 19 s on 4 vCPUs (AMD EPYC).", "Together these used 12 vCPU-minutes."]}}